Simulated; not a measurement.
{"formula": "Tb6Br7", "space_group": "C2/m", "property": "Bader charges", "method": {"name": "r²SCAN+rVV10, with Bader's analysis of the density", "program": "our DFT code", "known_error": "In our tests on ten compounds of lanthanides with 4f in the core, our DFT code's charge on the lanthanide was 0.03 to 0.08 e higher than VASP's, and no other element's differed by more."}, "notes": ["Sites are numbered by element in the order of the structure's list, and are given only where an element's atoms differ by 0.05 e or more.", "A Bader charge is not an oxidation state: in a salt it's usually smaller, and in an alloy it also counts how the atoms share the space.", "Our own script averages the atoms' charges, and gives any maximum of the density on a bond between two like atoms of a non-metal or metalloid to those atoms.", "Electrons between the atoms, as in an electride, count as an atom's unless the density has a maximum there.", "The remaining notes are on the crystal's structure and ground state.", "Tb is calculated as trivalent, with its 4f electrons held in the core, so their moment and levels are left out. Its PAW file is pslibrary's, regenerated with an added f projector that was set by agreement with VASP.", "Without a U, r²SCAN+rVV10 can turn an insulating oxide or halide with moments into a metal.", "r²SCAN+rVV10 can give a metal moments that are too large, or that the real one lacks, and can choose the wrong order."], "values": {"mean_charges_e": {"Tb": 0.89, "Br": -0.76}, "charges_of_unlike_sites_e": {"Tb1": 0.77, "Tb2": 1.11, "Tb3": 0.78, "Br1": -0.8, "Br2": -0.73, "Br3": -0.78, "Br4": -0.74}, "mean_basin_volumes_Å3": {"Tb": 24.6, "Br": 33.6}}, "structure": {"cell": {"a": 21.132, "b": 3.791, "c": 11.585, "beta": 124.27}, "sites": [["Tb", "4i", 0.1788, 0, 0.858], ["Tb", "4i", 0.2711, 0, 0.3381], ["Tb", "4i", 0.3754, 0, 0.9425], ["Br", "2a", 0, 0, 0], ["Br", "4i", 0.1064, 0, 0.5548], ["Br", "4i", 0.3334, 0, 0.6537], ["Br", "4i", 0.4512, 0, 0.2345]], "relaxed_in": "r²SCAN+rVV10", "starting_structure": "a calculated one from the Materials Project"}, "ground_state": {"method": "r²SCAN+rVV10", "program": "our DFT code", "energy_above_hull_meV_per_atom": 58, "magnetic_order_without_4f_moments": "antiferromagnetic"}, "run_times": {"this_property": ["Our DFT code, r²SCAN+rVV10 single point with Bader charges (26 atoms, 192 k-points, spin-polarised): 3.0 min on 16 vCPUs (AMD EPYC)."]}}